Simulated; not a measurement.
{"formula": "SrAu2Al", "space_group": "Pnma", "property": "Mössbauer parameters", "of": {"nucleus": "197Au"}, "method": {"name": "r²SCAN", "program": "dft", "known_error": "Those of linear gold(I) were 11 to 38% too small, and those of square-planar gold(III) up to 1.9 mm/s off, most of all where the measured one is near zero."}, "notes": ["Spin–orbit coupling is left out, which can move the gradients at and beside Au. In our tests it moved some heavy elements' by next to nothing, and Bi's in Bi₂Se₃ by over half.", "The line was fitted to shifts from −1.47 to +2.45 mm/s, so one outside that range may be further off."], "caution": "The crystal's structure or ground state is in some doubt; see the notes after the results.", "structure": {"cell": {"a": 7.587, "b": 4.506, "c": 10.782}, "sites": [["Sr", "4c", 0.1497, 0.25, 0.1332], ["Au", "4c", 0.1457, 0.25, 0.8029], ["Au", "4c", 0.2016, 0.25, 0.4306], ["Al", "4c", 0.4696, 0.25, 0.8972]], "relaxed_in": "r²SCAN", "starting_structure": "a guess, made by putting other elements into another crystal's structure, and relaxing or resizing it with learned potentials"}, "values": {"sites": {"Au1": {"isomer_shift_mm_per_s": null, "quadrupole_splitting_mm_per_s": 4.02, "Vzz_1e21_V_per_m2": 34.8, "asymmetry": 0.75, "Vzz_axis": "at 82° to its shortest bond (to Al)"}, "Au2": {"isomer_shift_mm_per_s": null, "quadrupole_splitting_mm_per_s": 3.71, "Vzz_1e21_V_per_m2": 34.7, "asymmetry": 0.22, "Vzz_axis": "at 80° to its shortest bond (to Al)"}}}, "ground_state": {"method": "r²SCAN", "program": "dft", "energy_above_hull_meV_per_atom": 0, "magnetic_order": "none"}, "notes_on_the_results": {"notes": ["The parameters are for atoms at rest. Velocities are for the γ ray of 77.3 keV. The splitting has the sign of eQVzz, for the ground level's tabulated quadrupole moment Q of +547 mb (Stone, IAEA, INDC(NDS)-0833, 2021). A site's number counts its element's sites in the structure's order.", "At Au1 the isomer shift comes out as +5.36 mm/s.", "At Au2 the isomer shift comes out as +5.49 mm/s.", "By Löwdin's projections in the DFT code, Au1's d orbitals hold 9.66 electrons, and dxy + dx²−y² − (dxz + dyz)/2 − dz² is −0.04, with z along the axis of Vzz; Au2's d orbitals hold 9.64 electrons, and dxy + dx²−y² − (dxz + dyz)/2 − dz² is −0.06, with z along the axis of Vzz. These counts move charge from anions to cations, so they compare only between sites with like neighbours, and to about 0.03 electron. A positive imbalance makes Vzz more positive, but uneven p orbitals, which aren't counted, often outweigh it.", "The isomer shift is against a source in Pt, from the density at the nucleus by a straight line that is fitted to the measured shifts of 12 sites. It misses those by nearly a fifth of their range, so the shift isn't given as a value.", "The remaining notes are on the crystal's structure and ground state.", "Learned potentials relaxed some other structures of this formula and put them higher, and DFT didn't calculate them, so one may still be lower."]}, "run_times": {"this_property": ["r²SCAN single point with electric field gradients (16 atoms, 480 k-points): 1.8 min on 4 vCPUs (Intel Xeon).", "r²SCAN single point with electric field gradients on a coarser k-mesh as a check (16 atoms, 240 k-points): 60 s on 4 vCPUs (Intel Xeon).", "r²SCAN single point (16 atoms, 240 k-points): 18 s on 16 vCPUs (AMD EPYC).", "Together these used 16 vCPU-minutes."]}}